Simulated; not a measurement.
{"material": "Mn in Au", "family": "solutes and stacking faults in silver and gold", "design": {"metal": "Au", "solute": "Mn"}, "subject": "A solute's effect on the intrinsic stacking fault of an fcc metal", "method": "The DFT code: r²SCAN with PAW at 420 eV and Gaussian smearing of 0.2 eV, extrapolated to none. Periodic stacks of six close-packed layers of four atoms, with and without an intrinsic fault, have their atoms relaxed in a fixed cell, on a mesh of 15×15×5 k-points, or 17×17×6 in Cu. A solute's volume comes from the stress in a cube of 108 atoms, which the learned potential PET-OMat relaxes first. It has 6×6×6 k-points, or 3×3×3 where a solute off centre leaves too little symmetry, which moved three solutes' volumes by 0.3 to 0.8 Å³. Solutes from Ti to Co, Nb to Ru and Ta to Os are given a starting spin. If PET-OMat finds that a rattle lowers any stack with the solute, all four start from its rattled minima. Those stacks, and the ones with spin in Ag or Au, have 11×11×4 k-points, or 13×13×5 in Cu.", "check_against_measurements": {"summary": "Six pure metals' faults were compared with the medians of electron microscopy's values (among them Cockayne 1971, Stobbs 1971, Jenkins 1972, Carter 1977, Mills 1989 and Balk 2001), and the ratio between two of them was about 30% off. Five solutes' slopes were 1.6 mJ/m² off for each at.%, against 2.7 for predicting no change: Sn in Ag (Ruff 1967), and in Cu, where ours were all steeper, Al (Carter 1977 and others), Mn (Phil. Mag. A 56, 161, 1987), Zn (Howie 1961) and Ge (J. Phys. Soc. Japan 18 Suppl. II, 118, 1963), the last two being single alloys of 8 to 10 at.% that we set against other studies' pure Cu. A sixth, Mg in Al (Kritzinger 1967), whose measured change is within its own error, was missed by 36. Those slopes took the pure metal as the zero. After tests in thicker stacks the third layer replaced it, and the same five are then 0.95 mJ/m² off, which is no fresh test. Differences between solutes were tested only within Cu, while nothing checks a solute in Au or the added volume.", "properties": {"slope of the stacking-fault energy": {"bar": "missed, with an error of 1.6 mJ/m² on five solutes in Cu and Ag, which is just at the bar and beats the 2.7 of predicting no change, though counting an imprecise measurement in Al would make both about 15, and the slope's zero has since been changed", "least_change_taken_as_resolved": "2.4 mJ/m² per at.%"}}}, "limits": "All is at 0 K. The solute takes the place of a metal atom and lies at random, so it doesn't gather at the fault, and whether it would dissolve or precipitate isn't tested. Each solute has six images of itself two bond lengths away in its layer, with their spins parallel. The third layer is the slope's zero, which leaves out whatever the solute does from afar, as by swelling the lattice. For six solutes in Cu, five of them picked since their third layer lay far from the pure metal's value, stacks of twelve layers gave slopes within 1.0 mJ/m² of these with their own farthest layer as the zero, and within 2.6 with the pure metal as the zero. All four slopes that were checked in Cu were 0.4 to 1.2 mJ/m² too negative, so the sign of a slope smaller than that is unsure. A solute with spin starts from one state in each cell, and no lower one is sought. In the DFT code, another start lowered the unrelaxed stack with the solute beside the fault by 0.04 to 0.06 eV for Ti in Ag, by 0.02 for V in Au, and by under 0.01 for six other pairs. There 0.01 eV is 0.4 mJ/m² in the slope, so the sign of Ti's in Ag is unsure.", "values": [{"property": "volume that one dissolved atom adds", "value": -1.854, "unit": "Å³"}, {"property": "stacking-fault energy of the pure metal", "value": 32.428, "unit": "mJ/m²"}, {"property": "slope of the stacking-fault energy", "value": 0.444, "unit": "mJ/m² per at.%"}], "report": "Au is fcc here, with a = 4.124 Å and a bulk modulus of 153 GPa.\nIn the grain, Mn (in place of one Au, 12 neighbours at 2.88 Å and the next at 4.14, +4.4 µB) changes the volume by -1.85 Å³, or -11% of one Au atom's. The learned potential PET-OMat relaxed that cell, and r²SCAN's forces on it were too small to ask for a further step.\nAt 0 K, the intrinsic stacking fault of pure Au costs 32.4 mJ/m². With Mn as a quarter of the first, second or third layer from the fault, it costs 35.0, 25.3 or 27.4. In so thin a stack the solute's images can shift all three alike, so the third is taken as the zero. A random solution has the first two's differences from it on both sides of the fault, so each at.% changes the fault's energy by +0.44 mJ/m².\nMn started with a spin, and keeps 4.4 µB with no fault, and 4.4, 4.4 and 4.4 µB with one.", "cells": [{"cell": "clean grain", "dft_version": "0.2.0", "k_mesh": [6, 6, 6], "energy_eV": -1421658.4147126144, "stress_GPa": [[-0.0061, 0.0, 0.0], [0.0, -0.0061, 0.0], [0.0, 0.0, -0.0061]], "total_site_moment_bohr_magnetons": 0.0, "start_made_by": "the ideal lattice", "start_angstrom": {"symbols": ["Au", "Au", "Au", "Au", "Au", "Au", "Au", "Au", "Au", "Au", "Au", "Au", "Au", "Au", "Au", "Au", "Au", "Au", "Au", "Au", "Au", "Au", "Au", "Au", "Au", "Au", "Au", "Au", "Au", "Au", "Au", "Au", "Au", "Au", "Au", "Au", "Au", "Au", "Au", "Au", "Au", "Au", "Au", "Au", "Au", "Au", "Au", "Au", "Au", "Au", "Au", "Au", "Au", "Au", "Au", "Au", "Au", "Au", "Au", "Au", "Au", "Au", "Au", "Au", "Au", "Au", "Au", "Au", "Au", "Au", "Au", "Au", "Au", "Au", "Au", "Au", "Au", "Au", "Au", "Au", "Au", "Au", "Au", "Au", "Au", "Au", "Au", "Au", "Au", "Au", "Au", "Au", "Au", "Au", "Au", "Au", "Au", "Au", "Au", "Au", "Au", "Au", "Au", "Au", "Au", "Au", "Au", "Au"], "cell": [[12.3729, 0.0, 0.0], [0.0, 12.3729, 0.0], [0.0, 0.0, 12.3729]], "positions": [[0.0, 0.0, 0.0], [0.0, 2.06215, 2.06215], [2.06215, 0.0, 2.06215], [2.06215, 2.06215, 0.0], [0.0, 0.0, 4.1243], [0.0, 2.06215, 6.18645], [2.06215, 0.0, 6.18645], [2.06215, 2.06215, 4.1243], [0.0, 0.0, 8.2486], [0.0, 2.06215, 10.31075], [2.06215, 0.0, 10.31075], [2.06215, 2.06215, 8.2486], [0.0, 4.1243, 0.0], [0.0, 6.18645, 2.06215], [2.06215, 4.1243, 2.06215], [2.06215, 6.18645, 0.0], [0.0, 4.1243, 4.1243], [0.0, 6.18645, 6.18645], [2.06215, 4.1243, 6.18645], [2.06215, 6.18645, 4.1243], [0.0, 4.1243, 8.2486], [0.0, 6.18645, 10.31075], [2.06215, 4.1243, 10.31075], [2.06215, 6.18645, 8.2486], [0.0, 8.2486, 0.0], [0.0, 10.31075, 2.06215], [2.06215, 8.2486, 2.06215], [2.06215, 10.31075, 0.0], [0.0, 8.2486, 4.1243], [0.0, 10.31075, 6.18645], [2.06215, 8.2486, 6.18645], [2.06215, 10.31075, 4.1243], [0.0, 8.2486, 8.2486], [0.0, 10.31075, 10.31075], [2.06215, 8.2486, 10.31075], [2.06215, 10.31075, 8.2486], [4.1243, 0.0, 0.0], [4.1243, 2.06215, 2.06215], [6.18645, 0.0, 2.06215], [6.18645, 2.06215, 0.0], [4.1243, 0.0, 4.1243], [4.1243, 2.06215, 6.18645], [6.18645, 0.0, 6.18645], [6.18645, 2.06215, 4.1243], [4.1243, 0.0, 8.2486], [4.1243, 2.06215, 10.31075], [6.18645, 0.0, 10.31075], [6.18645, 2.06215, 8.2486], [4.1243, 4.1243, 0.0], [4.1243, 6.18645, 2.06215], [6.18645, 4.1243, 2.06215], [6.18645, 6.18645, 0.0], [4.1243, 4.1243, 4.1243], [4.1243, 6.18645, 6.18645], [6.18645, 4.1243, 6.18645], [6.18645, 6.18645, 4.1243], [4.1243, 4.1243, 8.2486], [4.1243, 6.18645, 10.31075], [6.18645, 4.1243, 10.31075], [6.18645, 6.18645, 8.2486], [4.1243, 8.2486, 0.0], [4.1243, 10.31075, 2.06215], [6.18645, 8.2486, 2.06215], [6.18645, 10.31075, 0.0], [4.1243, 8.2486, 4.1243], [4.1243, 10.31075, 6.18645], [6.18645, 8.2486, 6.18645], [6.18645, 10.31075, 4.1243], [4.1243, 8.2486, 8.2486], [4.1243, 10.31075, 10.31075], [6.18645, 8.2486, 10.31075], [6.18645, 10.31075, 8.2486], [8.2486, 0.0, 0.0], [8.2486, 2.06215, 2.06215], [10.31075, 0.0, 2.06215], [10.31075, 2.06215, 0.0], [8.2486, 0.0, 4.1243], [8.2486, 2.06215, 6.18645], [10.31075, 0.0, 6.18645], [10.31075, 2.06215, 4.1243], [8.2486, 0.0, 8.2486], [8.2486, 2.06215, 10.31075], [10.31075, 0.0, 10.31075], [10.31075, 2.06215, 8.2486], [8.2486, 4.1243, 0.0], [8.2486, 6.18645, 2.06215], [10.31075, 4.1243, 2.06215], [10.31075, 6.18645, 0.0], [8.2486, 4.1243, 4.1243], [8.2486, 6.18645, 6.18645], [10.31075, 4.1243, 6.18645], [10.31075, 6.18645, 4.1243], [8.2486, 4.1243, 8.2486], [8.2486, 6.18645, 10.31075], [10.31075, 4.1243, 10.31075], [10.31075, 6.18645, 8.2486], [8.2486, 8.2486, 0.0], [8.2486, 10.31075, 2.06215], [10.31075, 8.2486, 2.06215], [10.31075, 10.31075, 0.0], [8.2486, 8.2486, 4.1243], [8.2486, 10.31075, 6.18645], [10.31075, 8.2486, 6.18645], [10.31075, 10.31075, 4.1243], [8.2486, 8.2486, 8.2486], [8.2486, 10.31075, 10.31075], [10.31075, 8.2486, 10.31075], [10.31075, 10.31075, 8.2486]]}, "relaxed_by_dft_angstrom": {"symbols": ["Au", "Au", "Au", "Au", "Au", "Au", "Au", "Au", "Au", "Au", "Au", "Au", "Au", "Au", "Au", "Au", "Au", "Au", "Au", "Au", "Au", "Au", "Au", "Au", "Au", "Au", "Au", "Au", "Au", "Au", "Au", "Au", "Au", "Au", "Au", "Au", "Au", "Au", "Au", "Au", "Au", "Au", "Au", "Au", "Au", "Au", "Au", "Au", "Au", "Au", "Au", "Au", "Au", "Au", "Au", "Au", "Au", "Au", "Au", "Au", "Au", "Au", "Au", "Au", "Au", "Au", "Au", "Au", "Au", "Au", "Au", "Au", "Au", "Au", "Au", "Au", "Au", "Au", "Au", "Au", "Au", "Au", "Au", "Au", "Au", "Au", "Au", "Au", "Au", "Au", "Au", "Au", "Au", "Au", "Au", "Au", "Au", "Au", "Au", "Au", "Au", "Au", "Au", "Au", "Au", "Au", "Au", "Au"], "cell": [[12.3729, 0.0, 0.0], [0.0, 12.3729, 0.0], [0.0, 0.0, 12.3729]], "positions": [[0.0, 0.0, 0.0], [0.0, 2.06215, 2.06215], [2.06215, 0.0, 2.06215], [2.06215, 2.06215, 0.0], [0.0, 0.0, 4.1243], [0.0, 2.06215, 6.18645], [2.06215, 0.0, 6.18645], [2.06215, 2.06215, 4.1243], [0.0, 0.0, 8.2486], [0.0, 2.06215, 10.31075], [2.06215, 0.0, 10.31075], [2.06215, 2.06215, 8.2486], [0.0, 4.1243, 0.0], [0.0, 6.18645, 2.06215], [2.06215, 4.1243, 2.06215], [2.06215, 6.18645, 0.0], [0.0, 4.1243, 4.1243], [0.0, 6.18645, 6.18645], [2.06215, 4.1243, 6.18645], [2.06215, 6.18645, 4.1243], [0.0, 4.1243, 8.2486], [0.0, 6.18645, 10.31075], [2.06215, 4.1243, 10.31075], [2.06215, 6.18645, 8.2486], [0.0, 8.2486, 0.0], [0.0, 10.31075, 2.06215], [2.06215, 8.2486, 2.06215], [2.06215, 10.31075, 0.0], [0.0, 8.2486, 4.1243], [0.0, 10.31075, 6.18645], [2.06215, 8.2486, 6.18645], [2.06215, 10.31075, 4.1243], [0.0, 8.2486, 8.2486], [0.0, 10.31075, 10.31075], [2.06215, 8.2486, 10.31075], [2.06215, 10.31075, 8.2486], [4.1243, 0.0, 0.0], [4.1243, 2.06215, 2.06215], [6.18645, 0.0, 2.06215], [6.18645, 2.06215, 0.0], [4.1243, 0.0, 4.1243], [4.1243, 2.06215, 6.18645], [6.18645, 0.0, 6.18645], [6.18645, 2.06215, 4.1243], [4.1243, 0.0, 8.2486], [4.1243, 2.06215, 10.31075], [6.18645, 0.0, 10.31075], [6.18645, 2.06215, 8.2486], [4.1243, 4.1243, 0.0], [4.1243, 6.18645, 2.06215], [6.18645, 4.1243, 2.06215], [6.18645, 6.18645, 0.0], [4.1243, 4.1243, 4.1243], [4.1243, 6.18645, 6.18645], [6.18645, 4.1243, 6.18645], [6.18645, 6.18645, 4.1243], [4.1243, 4.1243, 8.2486], [4.1243, 6.18645, 10.31075], [6.18645, 4.1243, 10.31075], [6.18645, 6.18645, 8.2486], [4.1243, 8.2486, 0.0], [4.1243, 10.31075, 2.06215], [6.18645, 8.2486, 2.06215], [6.18645, 10.31075, 0.0], [4.1243, 8.2486, 4.1243], [4.1243, 10.31075, 6.18645], [6.18645, 8.2486, 6.18645], [6.18645, 10.31075, 4.1243], [4.1243, 8.2486, 8.2486], [4.1243, 10.31075, 10.31075], [6.18645, 8.2486, 10.31075], [6.18645, 10.31075, 8.2486], [8.2486, 0.0, 0.0], [8.2486, 2.06215, 2.06215], [10.31075, 0.0, 2.06215], [10.31075, 2.06215, 0.0], [8.2486, 0.0, 4.1243], [8.2486, 2.06215, 6.18645], [10.31075, 0.0, 6.18645], [10.31075, 2.06215, 4.1243], [8.2486, 0.0, 8.2486], [8.2486, 2.06215, 10.31075], [10.31075, 0.0, 10.31075], [10.31075, 2.06215, 8.2486], [8.2486, 4.1243, 0.0], [8.2486, 6.18645, 2.06215], [10.31075, 4.1243, 2.06215], [10.31075, 6.18645, 0.0], [8.2486, 4.1243, 4.1243], [8.2486, 6.18645, 6.18645], [10.31075, 4.1243, 6.18645], [10.31075, 6.18645, 4.1243], [8.2486, 4.1243, 8.2486], [8.2486, 6.18645, 10.31075], [10.31075, 4.1243, 10.31075], [10.31075, 6.18645, 8.2486], [8.2486, 8.2486, 0.0], [8.2486, 10.31075, 2.06215], [10.31075, 8.2486, 2.06215], [10.31075, 10.31075, 0.0], [8.2486, 8.2486, 4.1243], [8.2486, 10.31075, 6.18645], [10.31075, 8.2486, 6.18645], [10.31075, 10.31075, 4.1243], [8.2486, 8.2486, 8.2486], [8.2486, 10.31075, 10.31075], [10.31075, 8.2486, 10.31075], [10.31075, 10.31075, 8.2486]]}}, {"cell": "grain with one Mn", "site": "in place of one Au, 12 neighbours at 2.88 Å and the next at 4.14, +4.4 µB", "energy_from_the_grain_eV": 0.0, "dft_version": "0.2.0", "k_mesh": [6, 6, 6], "energy_eV": -1412399.756999609, "stress_GPa": [[0.1435, 0.0, -0.0], [0.0, 0.1435, -0.0], [-0.0, -0.0, 0.1435]], "total_site_moment_bohr_magnetons": 4.51, "start_made_by": "relaxation in the learned potential PET-OMat", "start_angstrom": {"symbols": ["Mn", "Au", "Au", "Au", "Au", "Au", "Au", "Au", "Au", "Au", "Au", "Au", "Au", "Au", "Au", "Au", "Au", "Au", "Au", "Au", "Au", "Au", "Au", "Au", "Au", "Au", "Au", "Au", "Au", "Au", "Au", "Au", "Au", "Au", "Au", "Au", "Au", "Au", "Au", "Au", "Au", "Au", "Au", "Au", "Au", "Au", "Au", "Au", "Au", "Au", "Au", "Au", "Au", "Au", "Au", "Au", "Au", "Au", "Au", "Au", "Au", "Au", "Au", "Au", "Au", "Au", "Au", "Au", "Au", "Au", "Au", "Au", "Au", "Au", "Au", "Au", "Au", "Au", "Au", "Au", "Au", "Au", "Au", "Au", "Au", "Au", "Au", "Au", "Au", "Au", "Au", "Au", "Au", "Au", "Au", "Au", "Au", "Au", "Au", "Au", "Au", "Au", "Au", "Au", "Au", "Au", "Au", "Au"], "cell": [[12.3729, 0.0, 0.0], [0.0, 12.3729, 0.0], [0.0, 0.0, 12.3729]], "positions": [[0.001142, 0.002503, 0.005775], [0.001142, 2.036302, 2.039574], [2.03494, 0.002503, 2.039574], [2.03494, 2.036302, 0.005775], [0.001142, 0.002503, 4.143043], [0.001142, 2.068847, 6.192225], [2.067486, 0.002503, 6.192225], [2.060234, 2.061595, 4.123728], [0.001142, 0.002503, 8.241407], [0.001142, 2.036302, 10.344876], [2.03494, 0.002503, 10.344876], [2.060234, 2.061595, 8.260722], [0.001142, 4.139771, 0.005775], [0.001142, 6.188953, 2.072119], [2.060234, 4.120456, 2.064867], [2.067486, 6.188953, 0.005775], [0.001142, 4.123995, 4.127267], [0.001142, 6.188953, 6.192225], [2.06314, 4.125586, 6.192225], [2.06314, 6.188953, 4.128858], [0.001142, 4.123995, 8.257183], [0.001142, 6.188953, 10.312331], [2.060234, 4.120456, 10.319583], [2.06314, 6.188953, 8.255592], [0.001142, 8.238135, 0.005775], [0.001142, 10.341604, 2.039574], [2.060234, 8.25745, 2.064867], [2.03494, 10.341604, 0.005775], [0.001142, 8.253911, 4.127267], [0.001142, 10.309059, 6.192225], [2.06314, 8.25232, 6.192225], [2.060234, 10.316311, 4.123728], [0.001142, 8.253911, 8.257183], [0.001142, 10.341604, 10.344876], [2.060234, 8.25745, 10.319583], [2.060234, 10.316311, 8.260722], [4.13841, 0.002503, 0.005775], [4.119094, 2.061595, 2.064867], [6.187592, 0.002503, 2.072119], [6.187592, 2.068847, 0.005775], [4.122634, 0.002503, 4.127267], [4.124224, 2.064502, 6.192225], [6.187592, 0.002503, 6.192225], [6.187592, 2.064502, 4.128858], [4.122634, 0.002503, 8.257183], [4.119094, 2.061595, 10.319583], [6.187592, 0.002503, 10.312331], [6.187592, 2.064502, 8.255592], [4.122634, 4.123995, 0.005775], [4.124224, 6.188953, 2.067774], [6.187592, 4.125586, 2.067774], [6.187592, 6.188953, 0.005775], [4.123634, 4.124995, 4.128267], [4.124763, 6.188953, 6.192225], [6.187592, 4.126125, 6.192225], [6.187592, 6.188953, 4.129396], [4.123634, 4.124995, 8.256183], [4.124224, 6.188953, 10.316677], [6.187592, 4.125586, 10.316677], [6.187592, 6.188953, 8.255054], [4.122634, 8.253911, 0.005775], [4.119094, 10.316311, 2.064867], [6.187592, 8.25232, 2.067774], [6.187592, 10.309059, 0.005775], [4.123634, 8.252911, 4.128267], [4.124224, 10.313405, 6.192225], [6.187592, 8.251782, 6.192225], [6.187592, 10.313405, 4.128858], [4.123634, 8.252911, 8.256183], [4.119094, 10.316311, 10.319583], [6.187592, 8.25232, 10.316677], [6.187592, 10.313405, 8.255592], [8.236773, 0.002503, 0.005775], [8.256089, 2.061595, 2.064867], [10.340243, 0.002503, 2.039574], [10.340243, 2.036302, 0.005775], [8.252549, 0.002503, 4.127267], [8.250959, 2.064502, 6.192225], [10.307697, 0.002503, 6.192225], [10.314949, 2.061595, 4.123728], [8.252549, 0.002503, 8.257183], [8.256089, 2.061595, 10.319583], [10.340243, 0.002503, 10.344876], [10.314949, 2.061595, 8.260722], [8.252549, 4.123995, 0.005775], [8.250959, 6.188953, 2.067774], [10.314949, 4.120456, 2.064867], [10.307697, 6.188953, 0.005775], [8.251549, 4.124995, 4.128267], [8.25042, 6.188953, 6.192225], [10.312043, 4.125586, 6.192225], [10.312043, 6.188953, 4.128858], [8.251549, 4.124995, 8.256183], [8.250959, 6.188953, 10.316677], [10.314949, 4.120456, 10.319583], [10.312043, 6.188953, 8.255592], [8.252549, 8.253911, 0.005775], [8.256089, 10.316311, 2.064867], [10.314949, 8.25745, 2.064867], [10.340243, 10.341604, 0.005775], [8.251549, 8.252911, 4.128267], [8.250959, 10.313405, 6.192225], [10.312043, 8.25232, 6.192225], [10.314949, 10.316311, 4.123728], [8.251549, 8.252911, 8.256183], [8.256089, 10.316311, 10.319583], [10.314949, 8.25745, 10.319583], [10.314949, 10.316311, 8.260722]]}, "relaxed_by_dft_angstrom": {"symbols": ["Mn", "Au", "Au", "Au", "Au", "Au", "Au", "Au", "Au", "Au", "Au", "Au", "Au", "Au", "Au", "Au", "Au", "Au", "Au", "Au", "Au", "Au", "Au", "Au", "Au", "Au", "Au", "Au", "Au", "Au", "Au", "Au", "Au", "Au", "Au", "Au", "Au", "Au", "Au", "Au", "Au", "Au", "Au", "Au", "Au", "Au", "Au", "Au", "Au", "Au", "Au", "Au", "Au", "Au", "Au", "Au", "Au", "Au", "Au", "Au", "Au", "Au", "Au", "Au", "Au", "Au", "Au", "Au", "Au", "Au", "Au", "Au", "Au", "Au", "Au", "Au", "Au", "Au", "Au", "Au", "Au", "Au", "Au", "Au", "Au", "Au", "Au", "Au", "Au", "Au", "Au", "Au", "Au", "Au", "Au", "Au", "Au", "Au", "Au", "Au", "Au", "Au", "Au", "Au", "Au", "Au", "Au", "Au"], "cell": [[12.3729, 0.0, 0.0], [0.0, 12.3729, 0.0], [0.0, 0.0, 12.3729]], "positions": [[0.001142, 0.002503, 0.005775], [0.001142, 2.036302, 2.039574], [2.034941, 0.002503, 2.039574], [2.034941, 2.036302, 0.005775], [0.001142, 0.002503, 4.143043], [0.001142, 2.068847, 6.192225], [2.067486, 0.002503, 6.192225], [2.060234, 2.061595, 4.123728], [0.001142, 0.002503, 8.241407], [0.001142, 2.036302, 10.344876], [2.034941, 0.002503, 10.344876], [2.060234, 2.061595, 8.260722], [0.001142, 4.139771, 0.005775], [0.001142, 6.188953, 2.072119], [2.060234, 4.120456, 2.064867], [2.067486, 6.188953, 0.005775], [0.001142, 4.123995, 4.127267], [0.001142, 6.188953, 6.192225], [2.06314, 4.125586, 6.192225], [2.06314, 6.188953, 4.128858], [0.001142, 4.123995, 8.257183], [0.001142, 6.188953, 10.312331], [2.060234, 4.120456, 10.319583], [2.06314, 6.188953, 8.255592], [0.001142, 8.238135, 0.005775], [0.001142, 10.341604, 2.039574], [2.060234, 8.25745, 2.064867], [2.034941, 10.341604, 0.005775], [0.001142, 8.253911, 4.127267], [0.001142, 10.309059, 6.192225], [2.06314, 8.25232, 6.192225], [2.060234, 10.316311, 4.123728], [0.001142, 8.253911, 8.257183], [0.001142, 10.341604, 10.344876], [2.060234, 8.25745, 10.319583], [2.060234, 10.316311, 8.260722], [4.13841, 0.002503, 0.005775], [4.119094, 2.061595, 2.064867], [6.187592, 0.002503, 2.072119], [6.187592, 2.068847, 0.005775], [4.122634, 0.002503, 4.127267], [4.124225, 2.064502, 6.192225], [6.187592, 0.002503, 6.192225], [6.187592, 2.064502, 4.128858], [4.122634, 0.002503, 8.257183], [4.119094, 2.061595, 10.319583], [6.187592, 0.002503, 10.312331], [6.187592, 2.064502, 8.255592], [4.122634, 4.123995, 0.005775], [4.124225, 6.188953, 2.067774], [6.187592, 4.125586, 2.067774], [6.187592, 6.188953, 0.005775], [4.123634, 4.124995, 4.128267], [4.124763, 6.188953, 6.192225], [6.187592, 4.126124, 6.192225], [6.187592, 6.188953, 4.129396], [4.123634, 4.124995, 8.256183], [4.124225, 6.188953, 10.316677], [6.187592, 4.125586, 10.316677], [6.187592, 6.188953, 8.255054], [4.122634, 8.253911, 0.005775], [4.119094, 10.316311, 2.064867], [6.187592, 8.25232, 2.067774], [6.187592, 10.309059, 0.005775], [4.123634, 8.252911, 4.128267], [4.124225, 10.313405, 6.192225], [6.187592, 8.251782, 6.192225], [6.187592, 10.313405, 4.128858], [4.123634, 8.252911, 8.256183], [4.119094, 10.316311, 10.319583], [6.187592, 8.25232, 10.316677], [6.187592, 10.313405, 8.255592], [8.236774, 0.002503, 0.005775], [8.256089, 2.061595, 2.064867], [10.340243, 0.002503, 2.039574], [10.340243, 2.036302, 0.005775], [8.252549, 0.002503, 4.127267], [8.250959, 2.064502, 6.192225], [10.307698, 0.002503, 6.192225], [10.31495, 2.061595, 4.123728], [8.252549, 0.002503, 8.257183], [8.256089, 2.061595, 10.319583], [10.340243, 0.002503, 10.344876], [10.31495, 2.061595, 8.260722], [8.252549, 4.123995, 0.005775], [8.250959, 6.188953, 2.067774], [10.31495, 4.120456, 2.064867], [10.307698, 6.188953, 0.005775], [8.251549, 4.124995, 4.128267], [8.25042, 6.188953, 6.192225], [10.312043, 4.125586, 6.192225], [10.312043, 6.188953, 4.128858], [8.251549, 4.124995, 8.256183], [8.250959, 6.188953, 10.316677], [10.31495, 4.120456, 10.319583], [10.312043, 6.188953, 8.255592], [8.252549, 8.253911, 0.005775], [8.256089, 10.316311, 2.064867], [10.31495, 8.25745, 2.064867], [10.340243, 10.341604, 0.005775], [8.251549, 8.252911, 4.128267], [8.250959, 10.313405, 6.192225], [10.312043, 8.25232, 6.192225], [10.31495, 10.316311, 4.123728], [8.251549, 8.252911, 8.256183], [8.256089, 10.316311, 10.319583], [10.31495, 8.25745, 10.319583], [10.31495, 10.316311, 8.260722]]}}, {"cell": "close-packed stack, pure, with no fault", "dft_version": "0.2.0", "k_mesh": [15, 15, 5], "energy_eV": -315924.10330173257, "stress_GPa": [[-0.015, 0.0, -0.0], [0.0, -0.015, -0.0], [-0.0, -0.0, -0.097]], "total_site_moment_bohr_magnetons": 0.0, "start_made_by": "the ideal lattice", "start_angstrom": {"symbols": ["Au", "Au", "Au", "Au", "Au", "Au", "Au", "Au", "Au", "Au", "Au", "Au", "Au", "Au", "Au", "Au", "Au", "Au", "Au", "Au", "Au", "Au", "Au", "Au"], "cell": [[5.832217, -0.0, -0.0], [2.916108, 5.050848, -0.0], [0.0, -0.0, 14.285955]], "positions": [[0.0, 0.0, 0.0], [1.458054, 2.525424, -0.0], [2.916108, -0.0, -0.0], [4.374163, 2.525424, -0.0], [1.458054, 0.841808, 2.380993], [2.916108, 3.367232, 2.380993], [4.374163, 0.841808, 2.380993], [5.832217, 3.367232, 2.380993], [2.916108, 1.683616, 4.761985], [4.374163, 4.20904, 4.761985], [5.832217, 1.683616, 4.761985], [7.290271, 4.20904, 4.761985], [4.374163, 2.525424, 7.142978], [2.916108, -0.0, 7.142978], [1.458054, 2.525424, 7.142978], [-0.0, -0.0, 7.142978], [5.832217, 3.367232, 9.52397], [4.374163, 0.841808, 9.52397], [2.916108, 3.367232, 9.52397], [1.458054, 0.841808, 9.52397], [7.290271, 4.20904, 11.904963], [5.832217, 1.683616, 11.904963], [4.374163, 4.20904, 11.904963], [2.916108, 1.683616, 11.904963]]}, "relaxed_by_dft_angstrom": {"symbols": ["Au", "Au", "Au", "Au", "Au", "Au", "Au", "Au", "Au", "Au", "Au", "Au", "Au", "Au", "Au", "Au", "Au", "Au", "Au", "Au", "Au", "Au", "Au", "Au"], "cell": [[5.832217, 0.0, 0.0], [2.916108, 5.050848, 0.0], [0.0, 0.0, 14.285955]], "positions": [[0.0, 0.0, 0.0], [1.458054, 2.525424, 0.0], [2.916109, 0.0, 0.0], [4.374163, 2.525424, 0.0], [1.458054, 0.841808, 2.380993], [2.916108, 3.367232, 2.380993], [4.374163, 0.841808, 2.380993], [5.832217, 3.367232, 2.380993], [2.916108, 1.683616, 4.761985], [4.374162, 4.20904, 4.761985], [5.832217, 1.683616, 4.761985], [7.290271, 4.20904, 4.761985], [4.374163, 2.525424, 7.142978], [2.916109, 0.0, 7.142978], [1.458054, 2.525424, 7.142978], [0.0, 0.0, 7.142978], [5.832217, 3.367232, 9.52397], [4.374163, 0.841808, 9.52397], [2.916108, 3.367232, 9.52397], [1.458054, 0.841808, 9.52397], [7.290271, 4.20904, 11.904963], [5.832217, 1.683616, 11.904963], [4.374162, 4.20904, 11.904963], [2.916108, 1.683616, 11.904963]]}}, {"cell": "close-packed stack, pure, with a fault", "dft_version": "0.2.0", "k_mesh": [15, 15, 5], "energy_eV": -315924.04367956345, "stress_GPa": [[0.1428, 0.0055, 0.0061], [0.0055, 0.1492, -0.0035], [0.0061, -0.0035, -0.6227]], "total_site_moment_bohr_magnetons": 0.0, "start_made_by": "the ideal lattice", "start_angstrom": {"symbols": ["Au", "Au", "Au", "Au", "Au", "Au", "Au", "Au", "Au", "Au", "Au", "Au", "Au", "Au", "Au", "Au", "Au", "Au", "Au", "Au", "Au", "Au", "Au", "Au"], "cell": [[5.832217, -0.0, -0.0], [2.916108, 5.050848, -0.0], [-1.458054, 0.841808, 14.285955]], "positions": [[0.0, 0.0, 0.0], [1.458054, 2.525424, -0.0], [2.916108, -0.0, -0.0], [4.374163, 2.525424, -0.0], [1.458054, 0.841808, 2.380993], [2.916108, 3.367232, 2.380993], [4.374163, 0.841808, 2.380993], [5.832217, 3.367232, 2.380993], [2.916108, 1.683616, 4.761985], [4.374163, 4.20904, 4.761985], [5.832217, 1.683616, 4.761985], [7.290271, 4.20904, 4.761985], [4.374163, 2.525424, 7.142978], [5.832217, 5.050848, 7.142978], [1.458054, 2.525424, 7.142978], [2.916108, 5.050848, 7.142978], [5.832217, 3.367232, 9.52397], [4.374163, 0.841808, 9.52397], [2.916108, 3.367232, 9.52397], [1.458054, 0.841808, 9.52397], [1.458054, 4.20904, 11.904963], [0.0, 1.683616, 11.904963], [4.374163, 4.20904, 11.904963], [2.916108, 1.683616, 11.904963]]}, "relaxed_by_dft_angstrom": {"symbols": ["Au", "Au", "Au", "Au", "Au", "Au", "Au", "Au", "Au", "Au", "Au", "Au", "Au", "Au", "Au", "Au", "Au", "Au", "Au", "Au", "Au", "Au", "Au", "Au"], "cell": [[5.832217, 0.0, 0.0], [2.916108, 5.050848, 0.0], [-1.458054, 0.841808, 14.285955]], "positions": [[-7.6e-05, 4.4e-05, 0.008715], [1.457978, 2.525468, 0.008715], [2.916033, 4.4e-05, 0.008715], [4.374087, 2.525468, 0.008715], [1.45807, 0.841799, 2.394103], [2.916124, 3.367223, 2.394103], [4.374178, 0.841799, 2.394103], [5.832232, 3.367223, 2.394103], [2.916099, 1.683621, 4.766628], [4.374153, 4.209045, 4.766628], [5.832208, 1.683621, 4.766628], [7.290262, 4.209045, 4.766628], [4.374172, 2.525419, 7.138335], [5.832226, 5.050843, 7.138335], [1.458063, 2.525419, 7.138335], [2.916117, 5.050843, 7.138335], [5.832201, 3.367241, 9.51086], [4.374147, 0.841817, 9.51086], [2.916093, 3.367241, 9.51086], [1.458039, 0.841817, 9.51086], [1.45813, 4.208996, 11.896248], [7.6e-05, 1.683572, 11.896248], [4.374238, 4.208996, 11.896248], [2.916184, 1.683572, 11.896248]]}}, {"cell": "close-packed stack, one Mn, with no fault", "dft_version": "0.2.0", "k_mesh": [11, 11, 4], "energy_eV": -306665.3132068224, "stress_GPa": [[-0.1026, 0.0, 0.0], [0.0, -0.1026, -0.0], [0.0, -0.0, -0.1008]], "total_site_moment_bohr_magnetons": 4.56, "start_made_by": "the ideal lattice", "start_angstrom": {"symbols": ["Mn", "Au", "Au", "Au", "Au", "Au", "Au", "Au", "Au", "Au", "Au", "Au", "Au", "Au", "Au", "Au", "Au", "Au", "Au", "Au", "Au", "Au", "Au", "Au"], "cell": [[5.823731, -0.0, -0.0], [2.911866, 5.043499, -0.0], [0.0, 0.0, 14.26517]], "positions": [[0.0, 0.0, 0.0], [1.455933, 2.52175, -0.0], [2.911866, -0.0, -0.0], [4.367799, 2.52175, -0.0], [1.455933, 0.840583, 2.377528], [2.911866, 3.362333, 2.377528], [4.367799, 0.840583, 2.377528], [5.823731, 3.362333, 2.377528], [2.911866, 1.681166, 4.755057], [4.367799, 4.202916, 4.755057], [5.823731, 1.681166, 4.755057], [7.279664, 4.202916, 4.755057], [4.367799, 2.52175, 7.132585], [2.911866, 0.0, 7.132585], [1.455933, 2.52175, 7.132585], [-0.0, 0.0, 7.132585], [5.823731, 3.362333, 9.510114], [4.367799, 0.840583, 9.510114], [2.911866, 3.362333, 9.510114], [1.455933, 0.840583, 9.510114], [7.279664, 4.202916, 11.887642], [5.823731, 1.681166, 11.887642], [4.367799, 4.202916, 11.887642], [2.911866, 1.681166, 11.887642]]}, "relaxed_by_dft_angstrom": {"symbols": ["Mn", "Au", "Au", "Au", "Au", "Au", "Au", "Au", "Au", "Au", "Au", "Au", "Au", "Au", "Au", "Au", "Au", "Au", "Au", "Au", "Au", "Au", "Au", "Au"], "cell": [[5.823731, 0.0, 0.0], [2.911866, 5.043499, 0.0], [0.0, 0.0, 14.26517]], "positions": [[0.0, 0.0, 0.0], [1.455933, 2.52175, 0.0], [2.911866, 0.0, 0.0], [4.367799, 2.52175, 0.0], [1.441567, 0.832289, 2.332348], [2.911866, 3.378921, 2.332348], [4.382164, 0.832289, 2.332348], [5.823732, 3.362333, 2.393064], [2.911866, 1.681166, 4.740419], [4.36431, 4.20493, 4.748613], [5.823731, 1.677138, 4.748613], [7.283153, 4.20493, 4.748613], [4.367799, 2.52175, 7.132585], [2.911866, 0.0, 7.132585], [1.455933, 2.52175, 7.132585], [0.0, 0.0, 7.132585], [5.823732, 3.362333, 9.524751], [4.371287, 0.838569, 9.516557], [2.911866, 3.366361, 9.516557], [1.452445, 0.838569, 9.516557], [7.29403, 4.21121, 11.932822], [5.823731, 1.664578, 11.932822], [4.353433, 4.21121, 11.932822], [2.911866, 1.681166, 11.872106]]}}, {"cell": "close-packed stack, one Mn in layer 1 from a fault", "dft_version": "0.2.0", "k_mesh": [11, 11, 4], "energy_eV": -306665.24902995385, "stress_GPa": [[-0.0164, 0.0157, 0.0466], [0.0157, 0.0017, -0.0269], [0.0466, -0.0269, -0.5643]], "total_site_moment_bohr_magnetons": 4.58, "start_made_by": "the ideal lattice", "start_angstrom": {"symbols": ["Mn", "Au", "Au", "Au", "Au", "Au", "Au", "Au", "Au", "Au", "Au", "Au", "Au", "Au", "Au", "Au", "Au", "Au", "Au", "Au", "Au", "Au", "Au", "Au"], "cell": [[5.823731, -0.0, -0.0], [2.911866, 5.043499, -0.0], [-1.455933, 0.840583, 14.26517]], "positions": [[0.0, 0.0, 0.0], [1.455933, 2.52175, -0.0], [2.911866, -0.0, -0.0], [4.367799, 2.52175, -0.0], [1.455933, 0.840583, 2.377528], [2.911866, 3.362333, 2.377528], [4.367799, 0.840583, 2.377528], [5.823731, 3.362333, 2.377528], [2.911866, 1.681166, 4.755057], [4.367799, 4.202916, 4.755057], [5.823731, 1.681166, 4.755057], [7.279664, 4.202916, 4.755057], [4.367799, 2.52175, 7.132585], [5.823731, 5.043499, 7.132585], [1.455933, 2.52175, 7.132585], [2.911866, 5.043499, 7.132585], [5.823731, 3.362333, 9.510114], [4.367799, 0.840583, 9.510114], [2.911866, 3.362333, 9.510114], [1.455933, 0.840583, 9.510114], [1.455933, 4.202916, 11.887642], [-0.0, 1.681166, 11.887642], [4.367799, 4.202916, 11.887642], [2.911866, 1.681166, 11.887642]]}, "relaxed_by_dft_angstrom": {"symbols": ["Mn", "Au", "Au", "Au", "Au", "Au", "Au", "Au", "Au", "Au", "Au", "Au", "Au", "Au", "Au", "Au", "Au", "Au", "Au", "Au", "Au", "Au", "Au", "Au"], "cell": [[5.823731, 0.0, 0.0], [2.911866, 5.043499, 0.0], [-1.455933, 0.840583, 14.26517]], "positions": [[-0.000498, 0.000288, 2.9e-05], [1.450337, 2.524981, 0.007735], [2.911884, -0.005871, 0.008002], [4.372892, 2.52467, 0.008002], [1.442064, 0.831054, 2.344443], [2.913184, 3.379109, 2.344443], [4.384629, 0.830866, 2.346114], [5.823699, 3.362352, 2.395736], [2.912184, 1.680983, 4.746693], [4.365791, 4.204075, 4.753928], [5.825512, 1.678033, 4.750385], [7.283268, 4.202941, 4.750385], [4.368824, 2.521127, 7.129304], [5.824783, 5.042923, 7.129304], [1.455254, 2.522142, 7.131155], [2.910885, 5.044066, 7.129336], [5.828131, 3.359793, 9.510311], [4.366506, 0.84133, 9.511359], [2.906718, 3.359437, 9.506061], [1.455867, 0.84649, 9.506061], [1.455293, 4.21992, 11.925834], [-0.015046, 1.673218, 11.925834], [4.366588, 4.203615, 11.864838], [2.923496, 1.674452, 11.926412]]}}, {"cell": "close-packed stack, one Mn in layer 2 from a fault", "dft_version": "0.2.0", "k_mesh": [11, 11, 4], "energy_eV": -306665.26684774755, "stress_GPa": [[-0.0055, 0.0142, 0.0376], [0.0142, 0.0109, -0.0217], [0.0376, -0.0217, -0.5412]], "total_site_moment_bohr_magnetons": 4.55, "start_made_by": "the ideal lattice", "start_angstrom": {"symbols": ["Au", "Au", "Au", "Au", "Mn", "Au", "Au", "Au", "Au", "Au", "Au", "Au", "Au", "Au", "Au", "Au", "Au", "Au", "Au", "Au", "Au", "Au", "Au", "Au"], "cell": [[5.823731, -0.0, -0.0], [2.911866, 5.043499, -0.0], [-1.455933, 0.840583, 14.26517]], "positions": [[0.0, 0.0, 0.0], [1.455933, 2.52175, -0.0], [2.911866, -0.0, -0.0], [4.367799, 2.52175, -0.0], [1.455933, 0.840583, 2.377528], [2.911866, 3.362333, 2.377528], [4.367799, 0.840583, 2.377528], [5.823731, 3.362333, 2.377528], [2.911866, 1.681166, 4.755057], [4.367799, 4.202916, 4.755057], [5.823731, 1.681166, 4.755057], [7.279664, 4.202916, 4.755057], [4.367799, 2.52175, 7.132585], [5.823731, 5.043499, 7.132585], [1.455933, 2.52175, 7.132585], [2.911866, 5.043499, 7.132585], [5.823731, 3.362333, 9.510114], [4.367799, 0.840583, 9.510114], [2.911866, 3.362333, 9.510114], [1.455933, 0.840583, 9.510114], [1.455933, 4.202916, 11.887642], [-0.0, 1.681166, 11.887642], [4.367799, 4.202916, 11.887642], [2.911866, 1.681166, 11.887642]]}, "relaxed_by_dft_angstrom": {"symbols": ["Au", "Au", "Au", "Au", "Mn", "Au", "Au", "Au", "Au", "Au", "Au", "Au", "Au", "Au", "Au", "Au", "Au", "Au", "Au", "Au", "Au", "Au", "Au", "Au"], "cell": [[5.823731, 0.0, 0.0], [2.911866, 5.043499, 0.0], [-1.455933, 0.840583, 14.26517]], "positions": [[0.012751, 0.007391, 0.05668], [1.455908, 2.507012, 0.05668], [2.898271, 0.007849, 0.053299], [4.36903, 2.521039, -0.015788], [1.455546, 0.840807, 2.380315], [2.912306, 3.362079, 2.388322], [4.367039, 0.841235, 2.387795], [5.822788, 3.362665, 2.387795], [2.897134, 1.672523, 4.712981], [4.367919, 4.219996, 4.712981], [5.838413, 1.67269, 4.713337], [7.2784, 4.203646, 4.774775], [4.367486, 2.52193, 7.116795], [5.819465, 5.045963, 7.126211], [1.456895, 2.516933, 7.120682], [2.916519, 5.045075, 7.120682], [5.825083, 3.360449, 9.498697], [4.370105, 0.840355, 9.498697], [2.910778, 3.362961, 9.500767], [1.453661, 0.841895, 9.5018], [1.450883, 4.205832, 11.890375], [-0.000763, 1.681607, 11.897845], [4.373436, 4.204639, 11.884991], [2.913192, 1.675423, 11.884991]]}}, {"cell": "close-packed stack, one Mn in layer 3 from a fault", "dft_version": "0.2.0", "k_mesh": [11, 11, 4], "energy_eV": -306665.2630243887, "stress_GPa": [[0.0173, 0.0134, 0.0393], [0.0134, 0.0328, -0.0227], [0.0393, -0.0227, -0.578]], "total_site_moment_bohr_magnetons": 4.53, "start_made_by": "the ideal lattice", "start_angstrom": {"symbols": ["Au", "Au", "Au", "Au", "Au", "Au", "Au", "Au", "Mn", "Au", "Au", "Au", "Au", "Au", "Au", "Au", "Au", "Au", "Au", "Au", "Au", "Au", "Au", "Au"], "cell": [[5.823731, -0.0, -0.0], [2.911866, 5.043499, -0.0], [-1.455933, 0.840583, 14.26517]], "positions": [[0.0, 0.0, 0.0], [1.455933, 2.52175, -0.0], [2.911866, -0.0, -0.0], [4.367799, 2.52175, -0.0], [1.455933, 0.840583, 2.377528], [2.911866, 3.362333, 2.377528], [4.367799, 0.840583, 2.377528], [5.823731, 3.362333, 2.377528], [2.911866, 1.681166, 4.755057], [4.367799, 4.202916, 4.755057], [5.823731, 1.681166, 4.755057], [7.279664, 4.202916, 4.755057], [4.367799, 2.52175, 7.132585], [5.823731, 5.043499, 7.132585], [1.455933, 2.52175, 7.132585], [2.911866, 5.043499, 7.132585], [5.823731, 3.362333, 9.510114], [4.367799, 0.840583, 9.510114], [2.911866, 3.362333, 9.510114], [1.455933, 0.840583, 9.510114], [1.455933, 4.202916, 11.887642], [-0.0, 1.681166, 11.887642], [4.367799, 4.202916, 11.887642], [2.911866, 1.681166, 11.887642]]}, "relaxed_by_dft_angstrom": {"symbols": ["Au", "Au", "Au", "Au", "Au", "Au", "Au", "Au", "Mn", "Au", "Au", "Au", "Au", "Au", "Au", "Au", "Au", "Au", "Au", "Au", "Au", "Au", "Au", "Au"], "cell": [[5.823731, 0.0, 0.0], [2.911866, 5.043499, 0.0], [-1.455933, 0.840583, 14.26517]], "positions": [[-2.7e-05, 1.6e-05, 0.020767], [1.460474, 2.519128, 0.011008], [2.911219, 0.005322, 0.017425], [4.362867, 2.519649, 0.017425], [1.46988, 0.848922, 2.433266], [2.911618, 3.346085, 2.433266], [4.353565, 0.848801, 2.433203], [5.824968, 3.361619, 2.371858], [2.911885, 1.681155, 4.757635], [4.367979, 4.202812, 4.758401], [5.823972, 1.681156, 4.758324], [7.279794, 4.202713, 4.758324], [4.353847, 2.513118, 7.083833], [5.824231, 5.059897, 7.083833], [1.470551, 2.51331, 7.08461], [2.910703, 5.044171, 7.144977], [5.823115, 3.362689, 9.486464], [4.363176, 0.843252, 9.496221], [2.912787, 3.35761, 9.490208], [1.460483, 0.842147, 9.490208], [1.457199, 4.202542, 11.877887], [0.000957, 1.680257, 11.877887], [4.36649, 4.203672, 11.881744], [2.910511, 1.681948, 11.882931]]}}], "run_times": ["r²SCAN equation of state in the DFT code (1 atoms): 14 s on 16 vCPUs (Intel Xeon).", "vibrations with the learned potential PET-OMat (108 atoms): 68 s on 16 vCPUs (Intel Xeon).", "search for sites, and vibrations, with the learned potential PET-OMat (108 atoms): 128 s on 16 vCPUs (AMD EPYC).", "r²SCAN relaxation, 3 runs (24 to 108 atoms): 36 to 163 s each on 16 vCPUs (AMD EPYC).", "r²SCAN relaxation, 5 runs (24 to 108 atoms): 57 to 366 s each on 60 vCPUs (AMD EPYC).", "search for states of lower symmetry with the learned potential PET-OMat (24 atoms): 17 s on 16 vCPUs (AMD EPYC)."]}